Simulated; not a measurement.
{"formula": "SrAu4GaAl8", "space_group": "P4mm", "property": "optical response and colour of a metal", "method": {"name": "r²SCAN", "program": "dft", "known_error": "In our tests on 21 metals, its reflectance near 633 nm missed the measured one by 4 percentage points in the median, but by 19 to 28 in copper, TiN and AuAl₂, and in an earlier test by 38 in VN."}, "notes": ["The spectrum is that of independent particles, without local fields or spin–orbit coupling. The free electrons' damping isn't calculated, but taken as 0.1 eV. The transitions between bands are smeared by 0.1 eV, and their lifetimes, which would smooth peaks and dips, are left out.", "A reflectance is a flat surface's at normal incidence, and the colour is that of its mirror reflection in daylight. They and ε are means over polarisations. The film is free-standing and has that mean ε, and the sunlight is AM1.5G. The sphere is far smaller than the wavelength, and a value for a range is a mean over photon energy. The dip is the lowest clear local minimum from 390 to 750 nm, and its place is only rough.", "r²SCAN puts the filled d bands of Au too high, so any transitions from them begin too low, in a true metal by some tenths of an eV.", "The lowest plasmon is taken as the first energy at which ε₁ rises through zero with an ε₂ under 2, or under 5 if that zero is sharp. The strongest peak of energy loss can lie far higher. Over 8 eV ε₁ often grazes zero, so the plasmon can be many eV wide, and another zero could have counted. Its energy hasn't been tested against measurement."], "values": {"unscreened_plasma_energy_of_free_electrons_eV": 5.09, "least_unscreened_plasma_energy_over_polarisations_eV": 3.05, "polarisation_of_plasmon_and_onset": "across c", "lowest_plasmon_eV": 14.45, "interband_onset_eV": null, "reflectance_percent": {"450 nm": 44, "550 nm": 33, "633 nm": 51, "650 nm": 56}, "permittivity_at_633_nm": {"ε1": -3.5, "ε2": 6.9}, "dip_in_reflectance": {"wavelength_nm": 540, "reflectance_percent": 32}, "interband_ε2": {"0.5 eV": 91, "0.75 eV": 53, "1 eV": 32, "1.25 eV": 18, "1.5 eV": 12, "2 eV": 6.8, "3 eV": 17, "5 eV": 5.9}, "plasmonic_quality_−ε1/ε2_at_633_nm": 0.5, "colour_CIELAB": {"L*": 68, "a*": 16, "b*": -7, "C*": 17}, "sunlight_absorbed_by_an_opaque_piece_percent": 36, "daylight_through_a_10_nm_film_percent": 47, "width_of_hyperbolic_range_eV": 0.0, "absorption_of_a_small_sphere_in_water_um2_per_um3": {"400 to 700 nm": 19, "700 to 1350 nm": 5.3}, "mean_interband_ε2_from_800_to_2500_nm": 36}, "structure": {"cell": {"a": 4.28, "c": 14.585}, "sites": [["Sr", "1a", 0, 0, 0], ["Au", "1a", 0, 0, 0.2937], ["Au", "1a", 0, 0, 0.7013], ["Au", "1b", 0.5, 0.5, 0.4976], ["Au", "1b", 0.5, 0.5, 0.9047], ["Ga", "1b", 0.5, 0.5, 0.0842], ["Al", "2c", 0.5, 0, 0.1917], ["Al", "2c", 0.5, 0, 0.3957], ["Al", "2c", 0.5, 0, 0.6003], ["Al", "2c", 0.5, 0, 0.8033]], "relaxed_in": "r²SCAN", "starting_structure": "a calculated one, made by putting other elements into a structure from the Materials Project or the Crystallography Open Database and relaxing it with the learned potential PET-OMat"}, "ground_state": {"method": "r²SCAN", "program": "dft", "energy_above_hull_meV_per_atom": 0, "magnetic_order": "none"}, "notes_on_the_results": {"notes": ["The free electrons' plasma energy is 5.09 eV (5.9 across c and 3.1 along c). The plasmon is given for light polarised across c, where the crystal conducts best. That polarisation's ε₁ first rises through zero at 2.10 eV, but with an ε₂ of 8.5 that is too damped to count as a plasmon. The lowest zero that is sharp, or has little loss, is the plasmon at 14.45 eV. By axis, the lowest plasmons are: none under 8 eV (a zero at 2.10 eV is too damped) across c and 2.19 eV (a zero at 0.22 eV is too damped) along c.", "Up to 8 eV, the mean ε₂ of the transitions between bands has a local peak of 18 at 3.1 eV. For light polarised across c, the ε₂ of the transitions between bands is already over 1 at 0.3 eV, the lowest energy that is looked at, so no onset is given. A clear window, in which it stays under 1 just above the plasmon, is looked for only where the plasmon lies under 5 eV.", "At 633 nm, by axis, ε is −2.2 + 7.5i across c and −5.9 + 5.8i along c. Depending on the polarisation, it reflects 45% across c and 62% along c, a contrast of 17 points.", "Between 0.5 and 5 eV, a small sphere of it in water absorbs with its most prominent peak at 2.05 eV, where its cross-section for each volume is 29 μm² per μm³ and ε is −3.5 + 5.4i for the polarisation that absorbs most. By 5 eV that cross-section has risen further, to 81. The sphere's plasmon needs ε₁ near −3.5 and a small ε₂.", "From 3.17 eV to 3.27 eV, ε₁ is negative for one polarisation and positive for another, and that is the widest of several such stretches. But to count as hyperbolic it has to be larger in size than ε₂ in both, and no such range is 0.05 eV wide. Within that stretch it comes nearest at 3.21 eV, where ε is −0.86 + 17i across c and 0.86 + 19i along c."]}, "run_times": {"this_property": ["r²SCAN single point with independent-particle optics (14 atoms, 200 k-points, 147 bands, k·p interpolation between the k-points): 1.8 min on 4 vCPUs (AMD EPYC)."]}}